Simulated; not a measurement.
{"formula": "ScCrAsO6", "space_group": "P4_2nm", "property": "magnetic ordering temperature, exchange couplings and magnons", "method": {"name": "r²SCAN+U (U = 1 eV on Cr) fit to collinear orders' energies, with a classical Monte Carlo", "program": "The DFT code and UppASD 6.0.2", "known_error": "On oxides and fluorides with a U it was mostly too low, and came within a quarter of the measured ordering temperature for 7 of 9 in our first test but only 1 of 11 in a second, where it gave 0.1 to 2 times the measured one, and it was far too high for a ferromagnetic iodide."}, "notes": ["The couplings are from the energies of collinear orders, with the relaxed crystal held. 14 runs were made, in cells of up to 36 atoms. The k-meshes have 50 to 100 points.", "The Curie–Weiss temperature is much rougher than an ordering temperature, and can have the wrong sign where couplings compete.", "A coupling's neighbours are the number of such pairs that an atom of its first site has, on average.", "With the same couplings, quantum spins S would have mean-field and Curie–Weiss temperatures (S + 1)/S times as large as these classical ones.", "With a U the couplings and magnons may still be too strong. Classical spins order too low, which can hide that in the temperature.", "The remaining notes are on the crystal's structure and ground state.", "r²SCAN+U can choose the wrong magnetic order, or give one to a crystal that really has none."], "structure": {"cell": {"a": 4.52, "c": 8.909}, "sites": [["Sc", "2a", 0, 0, 0], ["Cr", "2a", 0, 0, 0.3289], ["As", "2a", 0, 0, 0.6628], ["O", "4c", 0.1802, 0.1802, 0.5027], ["O", "4c", 0.2007, 0.2007, 0.8146], ["O", "4c", 0.2135, 0.2135, 0.1725]], "relaxed_in": "r²SCAN+U (U = 1 eV on Cr)", "starting_structure": "a calculated one from the Alexandria database"}, "values": {"curie_temperature_K": 26, "mean_field_temperature_K": 35, "curie_weiss_temperature_K": 35, "model_keeps_the_order": true, "magnon_bandwidth_meV": 20, "spin_wave_stiffness_meV_Å2": 34, "exchange_stiffness_pJ_per_m": 0.3, "mean_spins_with_what_they_induce_μB": {"Cr": 2.0}, "chief_couplings": [{"pair": "Cr–Cr", "distance_Å": 4.52, "neighbours": 4, "J_meV": -0.25}, {"pair": "Cr–Cr", "distance_Å": 5.48, "neighbours": 4, "J_meV": 1.28}, {"pair": "Cr–Cr", "distance_Å": 5.48, "neighbours": 4, "J_meV": 1.21}]}, "ground_state": {"method": "r²SCAN+U", "program": "dft", "energy_above_hull_meV_per_atom": 135, "magnetic_order": "ferromagnetic"}, "notes_on_the_results": {"notes": ["They are fitted to E = −Σ J e·e over pairs of unit vectors, so a positive J favours parallel spins. There are 5 couplings, out to 8.9 Å, which take in those of longer bonds. Of the couplings, 2 are too small to tell from none, and taken as none. The fit has no separate term for 3 bonds within that reach, the shortest at 6.39 Å, so their couplings are either missing or taken in by others. The fit misses the energies by 0.03 meV per spin, where those energies span 10.0 meV per spin.", "All of one atom's couplings add up to: Cr +8.94 meV.", "In the model this order is stable against every small turn, so no spiral, canting or other order lies lower.", "The magnons are from linear spin-wave theory without anisotropy. Their stiffness is the geometric mean of three principal values that run from 20 to 99 meV Å².", "The remaining notes are on the crystal's structure and ground state.", "In our tests on oxides of tetravalent or pentavalent Cr, so narrow a gap in r²SCAN with a U was typically a quarter of HSE06's. So it may be several times too narrow, though the only one that we could set against measurement was too wide."]}, "run_times": {"this_property": ["r²SCAN+U single point, 2 runs (18 atoms, 100 k-points, spin-polarised): 42 to 63 s each on 4 vCPUs (Intel Xeon).", "r²SCAN+U single point, 12 runs (36 atoms, spin-polarised): from 24 s (50 k-points) to 53 s (60 k-points) on 16 vCPUs (Intel Xeon), summing to 7.5 min.", "UppASD, classical Heisenberg Monte Carlo temperature scan with the model's ground state and spin waves (2 spins and 12 couplings per cell, supercells of some thousands of spins): 16 s on 16 vCPUs (AMD EPYC).", "Together these used 2.2 vCPU-hours."]}}